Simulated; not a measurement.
{"material": "amorphous SiO₂/largely crystalline HfO₂ with an oxide layer of 75% Te and 25% Dy", "family": "dipole layers between amorphous silica and largely crystalline hafnia", "design": {"dopant": "Te", "codopant": "Dy", "share": 25}, "added_cations_1e14_per_cm2": {"Dy": 1.81, "Te": 5.44}, "method": "Learned potentials made this structure. NEP89 quenched the two films, and PET-MAD relaxed them, and then, with every mass set to 25 u, melted the middle of the stack at 5000 K, held it at 3200 K for 4.5 ps, cooled it to 1400 K in 9 ps and then to 100 K, and relaxed it. r²SCAN in our DFT code at 500 eV (PAW, Γ point, dipole correction) then relaxed it for up to 12 steps, towards 0.12 eV/Å. Atoms tagged 0 stayed where the potentials put them, and those tagged 2 moved as one body. The undoped stacks' and crystalline oxides' values were calculated beforehand in our DFT code, with the same PAW files. A threshold shift is the vacuum step of a blank, which is the same stack with a layer of HfO₂, less this stack's. The learned potential is poor for open 4f shells, so it melted Y in place of Dy, and only the DFT relaxation tells the two apart. There Dy is trivalent, with its 4f electrons held in the core, so their levels are left out of the gap.", "check_against_measurements": "This method missed its check: for six elements, differences between mean shifts were 0.32 V off, where 0.25 was allowed and predicting no change gives 0.44. That supports a large change's direction, and not its size. The other quantities are unchecked. Measured with Dy alone, in other stacks: about −0.25 V from a 1 nm cap, of which an unknown share reached the interface (Van Elshocht et al., Journal of Vacuum Science and Technology B 27, 209, 2009). No measured shift was compared for Te.", "limits": "There is no silicon channel, gate metal or fixed charge, and the layer was put at the interface by hand. The potentials have no explicit long-range electrostatics. PET-MAD's energies favour large dipoles more than r²SCAN's do, so it probably exaggerates differences between layers. The slab's free faces can set its gap. The melt's height is fixed by an assumed volume for each oxide, which the added thickness mostly repeats.", "note": "This is one small glass. Its step scatters from glass to glass by 0.6 to 1.2 V, depending on the layer, so only the mean of many is a prediction. A state's shares are as our DFT code divides it among the atoms, and another division would give other shares.", "caution": "Some of these results are doubtful; see the notes after them.", "zero_of_the_shifts": "The blank only adds HfO₂ to HfO₂, which should shift nothing, yet its vacuum step lies 0.26 ± 0.05 V from that of the stack with no layer, for an unknown cause. So the zero of these shifts is unsure by about that much, and those from the blank were mostly more negative than the measured ones.", "threshold_shift_of_all_cells_V": {"mean": -0.775, "standard_error": 0.076, "cells": 127, "mean_from_the_stack_with_no_layer": -0.503}, "r2SCAN": {"vacuum_step_hafnia_less_silica_eV": -0.04, "slab_gap_eV": 2.952, "highest_filled_state_shares": {"O": 0.81, "Si": 0.0, "Hf": 0.03, "Dy": 0.0, "Te": 0.15}, "lowest_empty_state_shares": {"O": 0.43, "Si": 0.01, "Hf": 0.01, "Dy": 0.01, "Te": 0.53}, "threshold_shift_V": -1.637, "largest_force_left_eV_per_angstrom": 0.134, "dopants": {"Dy": {"effective_coordination_number": 6.19, "oxygen_bond_angstrom": 2.309, "share_of_its_oxygens_on_Si": 0.07, "share_of_its_oxygens_on_Hf": 0.8}, "Te": {"effective_coordination_number": 3.34, "oxygen_bond_angstrom": 1.923, "share_of_its_oxygens_on_Si": 0.11, "share_of_its_oxygens_on_Hf": 0.63}}, "Si_O_Si_bridges": 46, "oxygens_on_one_Si": 4, "O_O_bonds": 0}, "structure_from_the_learned_potentials": {"cell_angstrom": [10.5, 10.5, 30.0], "elements": "O O O O Si O O Si Si Si O O Si O O O O Si Si O O O O O Si Si O Si O O O O O Si Si Si O Si Si Si Si O O O O O O Si O O O O O O O O O O Si Si Si O O Si O O Si O O O Si O O O Hf O O Hf O O O Hf O O Hf O Hf Hf O O O O Hf Hf Hf O O O Hf Hf O O O O O O O Hf Hf Hf Hf O O Hf Hf O O O O Hf O O Hf Hf O Hf O Hf O O O Hf O O O O O O Hf O O O O O O O O O O Dy Te O Te Te Te O O O O Dy O O O O O Te Te", "tags": "01001011111001110110111010011010100000000111001001101010000100000110111021211212122221222112111221122222221111111222111112112112121212122222121111111111111111111111111", "positions_angstrom": [[6.782, 2.084, 7.536], [9.572, 8.48, 10.709], [2.41, 1.189, 8.333], [6.141, 0.869, 5.296], [1.399, 6.238, 12.106], [6.708, 7.78, 6.565], [7.591, 1.776, 14.325], [10.378, 2.039, 10.979], [10.222, 5.05, 9.826], [6.658, 8.508, 11.847], [3.134, 3.401, 12.742], [4.824, 8.987, 5.417], [7.979, 6.825, 6.983], [5.271, 2.157, 11.995], [4.68, 6.184, 9.92], [0.983, 5.64, 10.66], [10.348, 5.186, 8.218], [2.389, 0.497, 9.809], [8.539, 7.487, 9.898], [9.706, 1.882, 7.939], [1.35, 1.393, 10.72], [8.022, 8.339, 12.754], [8.911, 5.932, 10.295], [5.014, 4.557, 7.733], [5.265, 0.76, 11.148], [10.426, 5.354, 6.603], [1.465, 5.712, 6.151], [2.702, 4.361, 13.994], [2.039, 9.444, 9.44], [2.702, 5.34, 8.429], [10.111, 3.502, 10.318], [10.083, 3.88, 6.046], [9.959, 2.152, 12.568], [9.359, 0.531, 8.773], [7.016, 2.098, 5.923], [4.957, 0.007, 6.024], [5.346, 5.989, 5.475], [6.513, 0.741, 8.393], [1.21, 9.049, 8.057], [5.143, 7.518, 6.084], [9.977, 2.309, 6.392], [7.066, 7.998, 10.361], [10.289, 9.602, 13.319], [10.147, 0.785, 15.996], [9.336, 6.486, 6.107], [7.905, 10.429, 8.412], [3.756, 0.431, 10.677], [2.366, 6.455, 7.302], [0.948, 1.643, 6.057], [6.012, 10.017, 11.903], [6.13, 1.156, 9.868], [7.331, 5.355, 7.172], [4.881, 2.71, 15.04], [8.602, 1.874, 5.583], [4.0, 3.659, 10.13], [1.222, 7.476, 7.847], [6.362, 3.542, 5.523], [3.753, 7.246, 6.948], [2.174, 0.802, 6.737], [4.514, 6.372, 11.532], [5.979, 4.816, 6.453], [10.334, 9.829, 8.332], [5.356, 10.391, 7.622], [4.13, 4.898, 9.05], [1.809, 9.721, 6.709], [2.202, 3.634, 15.321], [4.382, 3.5, 11.731], [3.577, 0.885, 5.917], [9.352, 0.967, 10.324], [5.094, 4.929, 12.103], [9.666, 8.469, 12.368], [8.545, 7.534, 8.302], [7.59, 5.525, 22.877], [0.975, 4.316, 19.524], [2.338, 6.644, 23.174], [2.122, 10.136, 16.366], [1.593, 9.024, 18.516], [9.34, 1.392, 23.175], [9.449, 3.841, 14.7], [7.588, 8.051, 22.685], [9.06, 3.837, 20.237], [4.088, 4.06, 24.274], [4.08, 2.803, 22.691], [5.839, 8.016, 24.637], [2.338, 1.395, 23.175], [7.439, 0.169, 16.471], [5.841, 6.642, 23.169], [4.088, 9.309, 24.272], [2.341, 5.21, 24.704], [9.32, 1.495, 21.127], [0.697, 1.023, 19.277], [0.586, 8.05, 22.688], [7.636, 7.845, 20.485], [0.487, 9.597, 15.255], [4.182, 2.936, 20.618], [5.842, 5.208, 24.697], [0.587, 2.801, 22.693], [3.964, 7.271, 18.725], [5.405, 0.341, 19.0], [5.84, 1.393, 23.174], [9.34, 2.765, 24.645], [2.336, 8.017, 24.643], [5.839, 10.457, 24.7], [2.34, 10.459, 24.701], [4.088, 0.278, 22.882], [7.588, 2.8, 22.69], [6.119, 3.712, 19.851], [2.371, 0.466, 18.366], [7.584, 2.471, 20.514], [0.458, 2.576, 20.513], [4.216, 8.23, 20.54], [4.283, 9.908, 17.596], [3.664, 4.649, 17.827], [0.589, 9.306, 24.272], [7.59, 9.305, 24.27], [9.34, 10.455, 24.702], [3.838, 5.432, 14.51], [6.112, 9.125, 19.857], [2.516, 7.072, 20.918], [3.11, 8.349, 16.877], [9.172, 6.608, 21.088], [7.59, 0.276, 22.883], [2.374, 5.776, 19.205], [3.763, 3.005, 16.838], [9.338, 8.014, 24.64], [9.497, 5.522, 19.315], [3.746, 4.806, 20.313], [7.591, 4.059, 24.27], [5.723, 1.48, 21.027], [9.338, 5.208, 24.699], [10.073, 5.269, 17.283], [0.59, 4.057, 24.276], [2.354, 2.058, 21.086], [5.838, 2.768, 24.642], [9.973, 8.141, 16.247], [0.59, 0.274, 22.882], [0.591, 5.523, 22.883], [2.338, 2.767, 24.647], [9.341, 6.642, 23.17], [4.08, 8.053, 22.688], [3.916, 1.906, 18.876], [4.088, 5.527, 22.882], [1.956, 6.562, 17.213], [5.808, 6.848, 20.989], [2.961, 6.72, 11.897], [1.459, 5.184, 13.331], [9.072, 2.452, 17.752], [2.032, 2.13, 17.237], [5.435, 7.503, 12.252], [5.59, 5.556, 18.866], [5.968, 1.133, 15.421], [1.825, 7.982, 15.184], [5.517, 6.193, 15.075], [0.489, 6.507, 15.97], [8.863, 0.581, 17.711], [5.987, 5.303, 16.612], [4.72, 7.721, 15.797], [9.232, 8.986, 19.807], [3.636, 10.075, 20.041], [0.186, 3.008, 16.388], [5.546, 1.769, 17.181], [7.695, 6.457, 18.973], [0.509, 6.905, 19.355], [0.198, 7.212, 12.608], [7.382, 1.003, 19.101], [0.587, 8.648, 20.167], [8.457, 3.141, 13.344]]}, "structure_after_r2SCAN": {"cell_angstrom": [10.5, 10.5, 30.0], "elements": "O O O O Si O O Si Si Si O O Si O O O O Si Si O O O O O Si Si O Si O O O O O Si Si Si O Si Si Si Si O O O O O O Si O O O O O O O O O O Si Si Si O O Si O O Si O O O Si O O O Hf O O Hf O O O Hf O O Hf O Hf Hf O O O O Hf Hf Hf O O O Hf Hf O O O O O O O Hf Hf Hf Hf O O Hf Hf O O O O Hf O O Hf Hf O Hf O Hf O O O Hf O O O O O O Hf O O O O O O O O O O Dy Te O Te Te Te O O O O Dy O O O O O Te Te", "tags": "01001011111001110110111010011010100000000111001001101010000100000110111021211212122221222112111221122222221111111222111112112112121212122222121111111111111111111111111", "positions_angstrom": [[6.782, 2.084, 7.536], [9.511, 8.461, 10.674], [2.41, 1.189, 8.333], [6.141, 0.869, 5.296], [1.323, 6.201, 12.091], [6.708, 7.78, 6.565], [7.445, 1.721, 14.008], [10.388, 2.024, 10.981], [10.19, 5.03, 9.821], [6.597, 8.451, 11.822], [3.03, 3.328, 12.66], [4.824, 8.987, 5.417], [7.979, 6.825, 6.983], [5.212, 2.127, 11.98], [4.647, 6.177, 9.935], [0.948, 5.662, 10.61], [10.348, 5.186, 8.218], [2.388, 0.482, 9.804], [8.49, 7.446, 9.895], [9.706, 1.882, 7.939], [1.355, 1.373, 10.703], [7.96, 8.253, 12.715], [8.857, 5.887, 10.27], [5.014, 4.557, 7.733], [5.256, 0.738, 11.136], [10.426, 5.354, 6.603], [1.465, 5.712, 6.151], [2.524, 4.241, 13.926], [2.048, 9.43, 9.425], [2.702, 5.34, 8.429], [10.12, 3.482, 10.305], [10.083, 3.88, 6.046], [10.003, 2.111, 12.559], [9.359, 0.531, 8.773], [7.016, 2.098, 5.923], [4.957, 0.007, 6.024], [5.346, 5.989, 5.475], [6.513, 0.741, 8.393], [1.21, 9.049, 8.057], [5.143, 7.518, 6.084], [9.977, 2.309, 6.392], [7.002, 7.932, 10.336], [10.187, 9.579, 13.253], [9.91, 0.564, 16.095], [9.336, 6.486, 6.107], [7.905, 10.429, 8.412], [3.758, 0.396, 10.652], [2.366, 6.455, 7.302], [0.948, 1.643, 6.057], [5.988, 9.974, 11.858], [6.123, 1.157, 9.862], [7.331, 5.355, 7.172], [4.919, 2.757, 14.982], [8.602, 1.874, 5.583], [3.991, 3.638, 10.097], [1.222, 7.476, 7.847], [6.362, 3.542, 5.523], [3.753, 7.246, 6.948], [2.174, 0.802, 6.737], [4.446, 6.335, 11.552], [5.979, 4.816, 6.453], [10.334, 9.829, 8.332], [5.356, 10.391, 7.622], [4.13, 4.898, 9.05], [1.809, 9.721, 6.709], [2.078, 3.485, 15.242], [4.32, 3.463, 11.712], [3.577, 0.885, 5.917], [9.355, 0.961, 10.318], [5.023, 4.888, 12.105], [9.591, 8.427, 12.326], [8.545, 7.534, 8.302], [7.079, 5.23, 22.767], [0.435, 3.982, 19.135], [1.827, 6.35, 23.064], [1.843, 9.813, 16.282], [0.959, 8.851, 18.411], [8.829, 1.098, 23.065], [9.536, 3.461, 14.904], [7.077, 7.757, 22.575], [8.576, 3.594, 20.136], [3.577, 3.766, 24.164], [3.569, 2.509, 22.581], [5.328, 7.722, 24.527], [1.827, 1.101, 23.065], [7.203, 0.118, 16.14], [5.33, 6.348, 23.059], [3.577, 9.015, 24.162], [1.83, 4.916, 24.594], [8.856, 1.214, 20.966], [0.229, 1.121, 18.83], [0.074, 7.756, 22.578], [7.117, 7.597, 20.408], [0.19, 9.411, 15.235], [3.676, 2.636, 20.526], [5.331, 4.914, 24.587], [0.076, 2.507, 22.583], [3.437, 6.981, 18.654], [4.955, 0.075, 18.916], [5.329, 1.098, 23.064], [8.828, 2.471, 24.535], [1.825, 7.723, 24.533], [5.328, 10.162, 24.59], [1.829, 10.164, 24.591], [3.577, -0.016, 22.772], [7.077, 2.506, 22.58], [5.608, 3.458, 19.828], [1.965, 0.193, 18.224], [7.09, 2.203, 20.412], [-0.052, 2.353, 20.376], [3.695, 7.989, 20.467], [3.832, 9.523, 17.625], [3.204, 4.361, 17.795], [0.078, 9.012, 24.162], [7.078, 9.011, 24.16], [8.829, 10.161, 24.592], [3.644, 5.345, 14.397], [5.603, 8.885, 19.85], [2.009, 6.808, 20.816], [2.751, 7.998, 16.781], [8.65, 6.337, 20.974], [7.079, -0.018, 22.773], [1.877, 5.497, 19.11], [3.537, 2.812, 16.689], [8.827, 7.72, 24.53], [8.94, 5.301, 19.193], [3.163, 4.493, 20.262], [7.08, 3.764, 24.16], [5.245, 1.186, 20.923], [8.827, 4.914, 24.589], [9.512, 5.201, 17.174], [0.079, 3.763, 24.167], [1.822, 1.753, 20.936], [5.327, 2.474, 24.532], [9.56, 7.956, 16.09], [0.079, -0.02, 22.772], [0.08, 5.228, 22.774], [1.827, 2.473, 24.537], [8.83, 6.347, 23.06], [3.569, 7.758, 22.578], [3.526, 1.625, 18.783], [3.577, 5.232, 22.772], [1.467, 6.278, 17.122], [5.289, 6.568, 20.881], [2.892, 6.674, 11.916], [1.295, 5.066, 13.241], [8.528, 2.286, 17.569], [1.912, 1.752, 16.919], [5.372, 7.468, 12.257], [5.072, 5.299, 18.876], [5.768, 1.048, 15.157], [1.435, 7.707, 15.118], [5.294, 5.949, 15.129], [0.008, 6.29, 15.857], [8.467, 0.426, 17.564], [5.52, 4.984, 16.662], [4.452, 7.457, 15.814], [8.728, 8.704, 19.698], [3.077, 9.808, 19.972], [0.011, 2.814, 16.796], [5.04, 1.282, 16.921], [7.159, 6.225, 18.884], [0.014, 6.622, 19.297], [0.109, 7.166, 12.566], [6.873, 0.804, 18.928], [0.072, 8.374, 20.068], [8.561, 3.094, 13.429]]}, "notes_on_the_results": {"known_limit": "Where our DFT code holds a lanthanide's 4f shell in the core, it uses pslibrary's PAW files with an added f projector. That projector was set by agreement with VASP, so a repeat in VASP isn't wholly independent. "}, "run_times": ["melt and quench of 2 cells with the learned potential PET-MAD, 64 runs (167 atoms): 2,079 to 9,464 s each on 4 vCPUs (AMD EPYC, Intel Xeon).", "r²SCAN relaxation in our DFT code, 127 runs (167 atoms): 166 to 764 s each on 16 vCPUs (AMD EPYC, Intel Xeon).", "HSE06 single point in our DFT code, 4 runs (167 atoms): 463 to 773 s each on 16 vCPUs (AMD EPYC)."]}